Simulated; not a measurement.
{"series": "Binding of I⁻, to give M(II) with 1 × iodide, at a net charge of +1", "what_changes": "the element M", "about": "These values are gathered from the members' own records, and the series may have further members that aren't given here. A pair of members is compared in the methods that have both. The methods disagree on it if two put it in opposite orders, each by more than any stated margin, and it's otherwise too close to tell if one is within that margin. Signs are counted likewise. A percentage is null where the mean size is within the margin. Agreement between methods doesn't show that they're right.", "quantities": [{"quantity": "log₁₀ K of binding, with 12 outer waters", "methods_and_checks": ["Single points in def2-TZVPD and SMD water, with any CCSD(T) in a local approximation (DLPNO) and near its basis limit, on B3LYP-D4's structures and vibrations of the lowest forms that a learned potential proposed, at 25 °C. Any CCSD(T) has ωB97M-V's outer waters. All methods share their arrangements, which scatter by about 6 kJ/mol a solute, so small differences between members may be chance. Against 553 binding constants that were measured, or follow from measured constants, ωB97M-V's values with 12 outer waters were 2.5 powers of ten off on average (50% of their mean size), with a mean error of +1.8. The other methods' average misses were: PBE0-D3(BJ) 3.3, r²SCAN-D4 2.9, CCSD(T) 2.5 (on 131). Between like-charged cases that differ only in the ion or the ligand, the 2741 changes were off by 67% of their measured mean size, and 92% of the 1754 of a power of ten or more had the right sign. Within one oxidation state, the 2708 changes were off by 67% of their measured mean size, and 92% of the 1736 of a power of ten or more had the right sign. The check of ωB97M-V, whose marks were 2 powers of ten, 50% and 85%, was missed."], "members": [{"member": "Mn", "note": "[Mn(H₂O)₆]²⁺ + I⁻ ⇌ [MnI(H₂O)₅]⁺ + H₂O.", "ωB97M-V": -1.3, "PBE0-D3(BJ)": -1.6, "r²SCAN-D4": -1.3}, {"member": "Fe", "note": "[Fe(H₂O)₆]²⁺ + I⁻ ⇌ [FeI(H₂O)₅]⁺ + H₂O.", "ωB97M-V": -1.5, "PBE0-D3(BJ)": -0.7, "r²SCAN-D4": -0.8}, {"member": "Co", "note": "[Co(H₂O)₆]²⁺ + I⁻ ⇌ [CoI(H₂O)₅]⁺ + H₂O.", "ωB97M-V": -1.2, "PBE0-D3(BJ)": -0.1, "r²SCAN-D4": -0.9}, {"member": "Ni", "note": "[Ni(H₂O)₆]²⁺ + I⁻ ⇌ [NiI(H₂O)₅]⁺ + H₂O.", "ωB97M-V": -1.6, "PBE0-D3(BJ)": -0.9, "r²SCAN-D4": -1.4}, {"member": "Cu", "note": "[Cu(H₂O)₆]²⁺ + I⁻ ⇌ [CuI(H₂O)₄]⁺ + 2 H₂O.", "ωB97M-V": 1.2, "PBE0-D3(BJ)": 3.2, "r²SCAN-D4": 3.0}, {"member": "Zn", "note": "[Zn(H₂O)₆]²⁺ + I⁻ ⇌ [ZnI(H₂O)₅]⁺ + H₂O.", "ωB97M-V": -0.1, "PBE0-D3(BJ)": 0.2, "r²SCAN-D4": -0.2, "CCSD(T)": 0.0}, {"member": "Ru", "note": "[Ru(H₂O)₆]²⁺ + I⁻ ⇌ [RuI(H₂O)₅]⁺ + H₂O. Its record lists a doubt.", "ωB97M-V": 0.9, "PBE0-D3(BJ)": 1.7, "r²SCAN-D4": 1.5, "CCSD(T)": 2.3}, {"member": "Pd", "note": "[Pd(H₂O)₄]²⁺ + I⁻ ⇌ [PdI(H₂O)₃]⁺ + H₂O. Its record lists a doubt.", "ωB97M-V": 7.0, "PBE0-D3(BJ)": 7.9, "r²SCAN-D4": 8.5, "CCSD(T)": 10.4}, {"member": "Sn", "note": "[Sn(H₂O)₅]²⁺ + I⁻ ⇌ [SnI(H₂O)₅]⁺. Its record lists a doubt.", "ωB97M-V": -1.8, "PBE0-D3(BJ)": -0.2, "r²SCAN-D4": -1.5, "CCSD(T)": -0.4}, {"member": "Pt", "note": "[Pt(H₂O)₄]²⁺ + I⁻ ⇌ [PtI(H₂O)₃]⁺ + H₂O.", "ωB97M-V": 7.1, "PBE0-D3(BJ)": 7.9, "r²SCAN-D4": 7.7, "CCSD(T)": 9.5}], "agreement": {"margin": 0.5, "all methods": {"on_each_member's_sign": {"agree": 7, "disagree": 0, "too_close_to_tell": 3}, "on_each_pair's_order": {"agree": 31, "disagree": 0, "too_close_to_tell": 14}}, "PBE0-D3(BJ) against ωB97M-V": {"on_each_member's_sign": {"agree": 7, "disagree": 0, "too_close_to_tell": 3}, "on_each_pair's_order": {"agree": 31, "disagree": 0, "too_close_to_tell": 14}, "mean_difference": 0.87, "mean_absolute_difference_as_percent_of_the_mean_size": 39.2, "mean_absolute_difference_in_changes_between_members_as_percent_of_their_mean_size": 19.9}, "r²SCAN-D4 against ωB97M-V": {"on_each_member's_sign": {"agree": 9, "disagree": 0, "too_close_to_tell": 1}, "on_each_pair's_order": {"agree": 34, "disagree": 0, "too_close_to_tell": 11}, "mean_difference": 0.59, "mean_absolute_difference_as_percent_of_the_mean_size": 25.7, "mean_absolute_difference_in_changes_between_members_as_percent_of_their_mean_size": 19.4}, "CCSD(T) against ωB97M-V": {"on_each_member's_sign": {"agree": 3, "disagree": 0, "too_close_to_tell": 2}, "on_each_pair's_order": {"agree": 8, "disagree": 0, "too_close_to_tell": 2}, "mean_difference": 1.74, "mean_absolute_difference_as_percent_of_the_mean_size": 51.5, "mean_absolute_difference_in_changes_between_members_as_percent_of_their_mean_size": 30.5}}}, {"quantity": "log₁₀ K of binding, with no outer waters", "methods_and_checks": ["Single points in def2-TZVPD and SMD water, with any CCSD(T) in a local approximation (DLPNO) and near its basis limit, on B3LYP-D4's structures and vibrations of the lowest forms that a learned potential proposed, at 25 °C. Each species' form was chosen by ωB97M-V, allowing for outer waters, and so needn't be its lowest without them, or in another method. Against 553 binding constants that were measured, or follow from measured constants, ωB97M-V's values with no outer waters were 9.3 powers of ten off on average (185% of their mean size), with a mean error of +9.3. The other methods' average misses were: PBE0-D3(BJ) 10.0, r²SCAN-D4 10.1, LC-ωPBE-D3(BJ) 10.4, CCSD(T) 9.1 (on 188). Between like-charged cases that differ only in the ion or the ligand, the 2741 changes were off by 121% of their measured mean size, and 93% of the 1754 of a power of ten or more had the right sign. Within one oxidation state, the 2708 changes were off by 120% of their measured mean size, and 93% of the 1736 of a power of ten or more had the right sign. The check of ωB97M-V, whose marks were 2 powers of ten, 50% and 85%, was missed."], "members": [{"member": "Mn", "note": "[Mn(H₂O)₆]²⁺ + I⁻ ⇌ [MnI(H₂O)₅]⁺ + H₂O.", "ωB97M-V": 3.8, "PBE0-D3(BJ)": 4.3, "r²SCAN-D4": 4.1, "LC-ωPBE-D3(BJ)": 4.6}, {"member": "Fe", "note": "[Fe(H₂O)₆]²⁺ + I⁻ ⇌ [FeI(H₂O)₅]⁺ + H₂O.", "ωB97M-V": 2.8, "PBE0-D3(BJ)": 3.5, "r²SCAN-D4": 3.3, "LC-ωPBE-D3(BJ)": 3.7}, {"member": "Co", "note": "[Co(H₂O)₆]²⁺ + I⁻ ⇌ [CoI(H₂O)₅]⁺ + H₂O.", "ωB97M-V": 3.2, "PBE0-D3(BJ)": 3.8, "r²SCAN-D4": 3.7, "LC-ωPBE-D3(BJ)": 4.1}, {"member": "Ni", "note": "[Ni(H₂O)₆]²⁺ + I⁻ ⇌ [NiI(H₂O)₅]⁺ + H₂O.", "ωB97M-V": 3.8, "PBE0-D3(BJ)": 4.6, "r²SCAN-D4": 4.5, "LC-ωPBE-D3(BJ)": 4.9}, {"member": "Cu", "note": "[Cu(H₂O)₆]²⁺ + I⁻ ⇌ [CuI(H₂O)₄]⁺ + 2 H₂O.", "ωB97M-V": 6.4, "PBE0-D3(BJ)": 8.1, "r²SCAN-D4": 8.5, "LC-ωPBE-D3(BJ)": 8.9}, {"member": "Zn", "note": "[Zn(H₂O)₆]²⁺ + I⁻ ⇌ [ZnI(H₂O)₅]⁺ + H₂O.", "ωB97M-V": 3.3, "PBE0-D3(BJ)": 4.0, "r²SCAN-D4": 3.3, "LC-ωPBE-D3(BJ)": 4.0, "CCSD(T)": 3.5}, {"member": "Ru", "note": "[Ru(H₂O)₆]²⁺ + I⁻ ⇌ [RuI(H₂O)₅]⁺ + H₂O. Its record lists a doubt.", "ωB97M-V": 6.5, "PBE0-D3(BJ)": 8.1, "r²SCAN-D4": 7.9, "LC-ωPBE-D3(BJ)": 7.5, "CCSD(T)": 7.9}, {"member": "Pd", "note": "[Pd(H₂O)₄]²⁺ + I⁻ ⇌ [PdI(H₂O)₃]⁺ + H₂O. Its record lists a doubt.", "ωB97M-V": 14.3, "PBE0-D3(BJ)": 16.3, "r²SCAN-D4": 16.2, "LC-ωPBE-D3(BJ)": 14.6, "CCSD(T)": 17.6}, {"member": "Sn", "note": "[Sn(H₂O)₅]²⁺ + I⁻ ⇌ [SnI(H₂O)₅]⁺. Its record lists a doubt.", "ωB97M-V": 3.5, "PBE0-D3(BJ)": 5.4, "r²SCAN-D4": 4.5, "LC-ωPBE-D3(BJ)": 4.2, "CCSD(T)": 4.8}, {"member": "Pt", "note": "[Pt(H₂O)₄]²⁺ + I⁻ ⇌ [PtI(H₂O)₃]⁺ + H₂O.", "ωB97M-V": 14.8, "PBE0-D3(BJ)": 16.4, "r²SCAN-D4": 16.2, "LC-ωPBE-D3(BJ)": 15.0, "CCSD(T)": 17.3}], "agreement": {"margin": 0.5, "all methods": {"on_each_member's_sign": {"agree": 10, "disagree": 0}, "on_each_pair's_order": {"agree": 31, "disagree": 1, "too_close_to_tell": 13}}, "PBE0-D3(BJ) against ωB97M-V": {"on_each_member's_sign": {"agree": 10, "disagree": 0}, "on_each_pair's_order": {"agree": 32, "disagree": 0, "too_close_to_tell": 13}, "mean_difference": 1.21, "mean_absolute_difference_as_percent_of_the_mean_size": 19.4, "mean_absolute_difference_in_changes_between_members_as_percent_of_their_mean_size": 14.8}, "r²SCAN-D4 against ωB97M-V": {"on_each_member's_sign": {"agree": 10, "disagree": 0}, "on_each_pair's_order": {"agree": 32, "disagree": 0, "too_close_to_tell": 13}, "mean_difference": 0.98, "mean_absolute_difference_as_percent_of_the_mean_size": 15.7, "mean_absolute_difference_in_changes_between_members_as_percent_of_their_mean_size": 17.9}, "LC-ωPBE-D3(BJ) against ωB97M-V": {"on_each_member's_sign": {"agree": 10, "disagree": 0}, "on_each_pair's_order": {"agree": 31, "disagree": 0, "too_close_to_tell": 14}, "mean_difference": 0.91, "mean_absolute_difference_as_percent_of_the_mean_size": 14.6, "mean_absolute_difference_in_changes_between_members_as_percent_of_their_mean_size": 13.5}, "CCSD(T) against ωB97M-V": {"on_each_member's_sign": {"agree": 5, "disagree": 0}, "on_each_pair's_order": {"agree": 8, "disagree": 0, "too_close_to_tell": 2}, "mean_difference": 1.74, "mean_absolute_difference_as_percent_of_the_mean_size": 20.5, "mean_absolute_difference_in_changes_between_members_as_percent_of_their_mean_size": 21.9}}}, {"quantity": "the product's shortest bond from the centre to that ligand, in Å", "methods_and_checks": ["B3LYP-D4 in C-PCM water, with no outer waters. Each species' form was chosen by ωB97M-V, allowing for outer waters, and so needn't be its lowest without them, or in another method."], "members": [{"member": "Mn", "note": "In [MnI(H₂O)₅]⁺.", "B3LYP-D4": 2.827}, {"member": "Fe", "note": "In [FeI(H₂O)₅]⁺.", "B3LYP-D4": 2.817}, {"member": "Co", "note": "In [CoI(H₂O)₅]⁺.", "B3LYP-D4": 2.774}, {"member": "Ni", "note": "In [NiI(H₂O)₅]⁺.", "B3LYP-D4": 2.752}, {"member": "Cu", "note": "In [CuI(H₂O)₄]⁺.", "B3LYP-D4": 2.626}, {"member": "Zn", "note": "In [ZnI(H₂O)₅]⁺.", "B3LYP-D4": 2.703}, {"member": "Ru", "note": "In [RuI(H₂O)₅]⁺.", "B3LYP-D4": 2.741}, {"member": "Pd", "note": "In [PdI(H₂O)₃]⁺.", "B3LYP-D4": 2.61}, {"member": "Sn", "note": "In [SnI(H₂O)₅]⁺.", "B3LYP-D4": 2.928}, {"member": "Pt", "note": "In [PtI(H₂O)₃]⁺.", "B3LYP-D4": 2.607}]}]}